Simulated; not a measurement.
{"series": "Ions by the loss of X from BIX2, in the gas", "what_changes": "the ligand X", "about": "These values are gathered from the members' own records, and the series may have further members that aren't given here. A pair of members is compared in the methods that have both. The methods disagree on it if two put it in opposite orders, each by more than any stated margin, and it's otherwise too close to tell if one is within that margin. Signs are counted likewise. A percentage is null where the mean size is within the margin. Agreement between methods doesn't show that they're right.", "quantities": [{"quantity": "the threshold at 0 K of dissociative attachment, with the electron on what is lost, in eV", "methods_and_checks": ["A threshold is the least energy that an electron has to bring for the parts at rest, with no barrier or resonance calculated, and a negative one means that the step gives out energy. Single points in PySCF, in a triple-zeta basis with diffuse functions (quadruple zeta for CCSD(T)), on ωB97X-D3(BJ) structures, with a shared spin–orbit shift and, unless the value is vertical, zero-point energy. A member may never have been made. Each ion has the lowest form that any start reached. Other isomers weren't searched for, and may lie lower. Thresholds of attachment aren't checked against measurements."], "members": [{"member": "e⁻ + BH2I → BHI + H⁻ (X = H)", "ωB97M-V": 3.71, "PBE0-D3(BJ)": 3.66, "r²SCAN-D4": 3.51, "B2GP-PLYP-D3(BJ)": 3.83, "CCSD(T)": 3.67}, {"member": "e⁻ + BMe2I → BMeI + CH3⁻ (X = Me)", "ωB97M-V": 4.48, "PBE0-D3(BJ)": 4.4, "r²SCAN-D4": 4.22, "B2GP-PLYP-D3(BJ)": 4.4, "CCSD(T)": 4.34}, {"member": "e⁻ + BF2I → BFI + F⁻ (X = F)", "ωB97M-V": 3.83, "PBE0-D3(BJ)": 3.7, "r²SCAN-D4": 3.64, "B2GP-PLYP-D3(BJ)": 3.69, "CCSD(T)": 3.75}, {"member": "e⁻ + BCl2I → BClI + Cl⁻ (X = Cl)", "ωB97M-V": 1.52, "PBE0-D3(BJ)": 1.43, "r²SCAN-D4": 1.29, "B2GP-PLYP-D3(BJ)": 1.43, "CCSD(T)": 1.43}, {"member": "e⁻ + BBr2I → BBrI + Br⁻ (X = Br)", "ωB97M-V": 0.98, "PBE0-D3(BJ)": 0.9, "r²SCAN-D4": 0.76, "B2GP-PLYP-D3(BJ)": 0.93, "CCSD(T)": 0.88}], "agreement": {"margin": 0.05, "all methods": {"on_each_member's_sign": {"agree": 5, "disagree": 0}, "on_each_pair's_order": {"agree": 9, "disagree": 1}}, "PBE0-D3(BJ) against ωB97M-V": {"on_each_member's_sign": {"agree": 5, "disagree": 0}, "on_each_pair's_order": {"agree": 9, "disagree": 0, "too_close_to_tell": 1}, "mean_difference": -0.086, "mean_absolute_difference_as_percent_of_the_mean_size": 3.0, "mean_absolute_difference_in_changes_between_members_as_percent_of_their_mean_size": 1.8}, "r²SCAN-D4 against ωB97M-V": {"on_each_member's_sign": {"agree": 5, "disagree": 0}, "on_each_pair's_order": {"agree": 10, "disagree": 0}, "mean_difference": -0.22, "mean_absolute_difference_as_percent_of_the_mean_size": 7.6, "mean_absolute_difference_in_changes_between_members_as_percent_of_their_mean_size": 1.8}, "B2GP-PLYP-D3(BJ) against ωB97M-V": {"on_each_member's_sign": {"agree": 5, "disagree": 0}, "on_each_pair's_order": {"agree": 9, "disagree": 1}, "mean_difference": -0.048, "mean_absolute_difference_as_percent_of_the_mean_size": 3.3, "mean_absolute_difference_in_changes_between_members_as_percent_of_their_mean_size": 6.0}, "CCSD(T) against ωB97M-V": {"on_each_member's_sign": {"agree": 5, "disagree": 0}, "on_each_pair's_order": {"agree": 10, "disagree": 0}, "mean_difference": -0.09, "mean_absolute_difference_as_percent_of_the_mean_size": 3.1, "mean_absolute_difference_in_changes_between_members_as_percent_of_their_mean_size": 2.4}}}, {"quantity": "the threshold at 0 K of dissociative ionisation, in eV", "methods_and_checks": ["A threshold is the least energy that an electron has to bring for the parts at rest, with no barrier or resonance calculated, and a negative one means that the step gives out energy. Single points in PySCF, in a triple-zeta basis with diffuse functions (quadruple zeta for CCSD(T)), on ωB97X-D3(BJ) structures, with a shared spin–orbit shift and, unless the value is vertical, zero-point energy. A member may never have been made. Each ion has the lowest form that any start reached. Other isomers weren't searched for, and may lie lower. The check that follows covers only the members that are marked as within it. On 16 measured thresholds of dissociative ionisation (of halomethanes, three hydrides and three carbonyls), ωB97M-V is off by a mean of 0.25 eV (2.1%), which passes the limit of 3% that was set beforehand, as do its trends."], "members": [{"member": "e⁻ + BH2I → BHI⁺ + H + 2 e⁻ (X = H)", "ωB97M-V": 11.68, "PBE0-D3(BJ)": 11.66, "r²SCAN-D4": 11.67, "B2GP-PLYP-D3(BJ)": 11.57, "CCSD(T)": 11.64}, {"member": "e⁻ + BMe2I → BMeI⁺ + CH3 + 2 e⁻ (X = Me)", "ωB97M-V": 10.93, "PBE0-D3(BJ)": 10.91, "r²SCAN-D4": 10.71, "B2GP-PLYP-D3(BJ)": 10.8, "CCSD(T)": 10.91}, {"member": "e⁻ + BF2I → BFI⁺ + F + 2 e⁻ (X = F)", "ωB97M-V": 14.49, "PBE0-D3(BJ)": 14.44, "r²SCAN-D4": 14.5, "B2GP-PLYP-D3(BJ)": 14.41, "CCSD(T)": 14.49}, {"member": "e⁻ + BCl2I → BClI⁺ + Cl + 2 e⁻ (X = Cl)", "ωB97M-V": 12.03, "PBE0-D3(BJ)": 12.07, "r²SCAN-D4": 12.02, "B2GP-PLYP-D3(BJ)": 11.9, "CCSD(T)": 11.97}, {"member": "e⁻ + BBr2I → BBrI⁺ + Br + 2 e⁻ (X = Br)", "ωB97M-V": 11.07, "PBE0-D3(BJ)": 11.19, "r²SCAN-D4": 11.15, "B2GP-PLYP-D3(BJ)": 11.03, "CCSD(T)": 11.08}], "agreement": {"margin": 0.05, "all methods": {"on_each_member's_sign": {"agree": 5, "disagree": 0}, "on_each_pair's_order": {"agree": 10, "disagree": 0}}, "PBE0-D3(BJ) against ωB97M-V": {"on_each_member's_sign": {"agree": 5, "disagree": 0}, "on_each_pair's_order": {"agree": 10, "disagree": 0}, "mean_difference": 0.014, "mean_absolute_difference_as_percent_of_the_mean_size": 0.4, "mean_absolute_difference_in_changes_between_members_as_percent_of_their_mean_size": 5.0}, "r²SCAN-D4 against ωB97M-V": {"on_each_member's_sign": {"agree": 5, "disagree": 0}, "on_each_pair's_order": {"agree": 10, "disagree": 0}, "mean_difference": -0.03, "mean_absolute_difference_as_percent_of_the_mean_size": 0.5, "mean_absolute_difference_in_changes_between_members_as_percent_of_their_mean_size": 7.7}, "B2GP-PLYP-D3(BJ) against ωB97M-V": {"on_each_member's_sign": {"agree": 5, "disagree": 0}, "on_each_pair's_order": {"agree": 10, "disagree": 0}, "mean_difference": -0.098, "mean_absolute_difference_as_percent_of_the_mean_size": 0.8, "mean_absolute_difference_in_changes_between_members_as_percent_of_their_mean_size": 2.8}, "CCSD(T) against ωB97M-V": {"on_each_member's_sign": {"agree": 5, "disagree": 0}, "on_each_pair's_order": {"agree": 10, "disagree": 0}, "mean_difference": -0.022, "mean_absolute_difference_as_percent_of_the_mean_size": 0.2, "mean_absolute_difference_in_changes_between_members_as_percent_of_their_mean_size": 2.2}}}, {"quantity": "the threshold at 0 K of dissociative attachment, with the electron on what remains, in eV", "methods_and_checks": ["A threshold is the least energy that an electron has to bring for the parts at rest, with no barrier or resonance calculated, and a negative one means that the step gives out energy. Single points in PySCF, in a triple-zeta basis with diffuse functions (quadruple zeta for CCSD(T)), on ωB97X-D3(BJ) structures, with a shared spin–orbit shift and, unless the value is vertical, zero-point energy. A member may never have been made. Each ion has the lowest form that any start reached. Other isomers weren't searched for, and may lie lower. Thresholds of attachment aren't checked against measurements."], "members": [{"member": "e⁻ + BH2I → BHI⁻ + H (X = H)", "ωB97M-V": 3.24, "PBE0-D3(BJ)": 3.24, "r²SCAN-D4": 3.27, "B2GP-PLYP-D3(BJ)": 3.32, "CCSD(T)": 3.18}, {"member": "e⁻ + BMe2I → BMeI⁻ + CH3 (X = Me)", "ωB97M-V": 3.42, "PBE0-D3(BJ)": 3.49, "r²SCAN-D4": 3.32, "B2GP-PLYP-D3(BJ)": 3.44, "CCSD(T)": 3.27}, {"member": "e⁻ + BF2I → BFI⁻ + F (X = F)", "ωB97M-V": 5.05, "PBE0-D3(BJ)": 5.16, "r²SCAN-D4": 5.23, "B2GP-PLYP-D3(BJ)": 5.16, "CCSD(T)": 5.03}, {"member": "e⁻ + BCl2I → BClI⁻ + Cl (X = Cl)", "ωB97M-V": 3.34, "PBE0-D3(BJ)": 3.44, "r²SCAN-D4": 3.42, "B2GP-PLYP-D3(BJ)": 3.39, "CCSD(T)": 3.19}, {"member": "e⁻ + BBr2I → BBrI⁻ + Br (X = Br)", "ωB97M-V": 2.37, "PBE0-D3(BJ)": 2.56, "r²SCAN-D4": 2.54, "B2GP-PLYP-D3(BJ)": 2.52, "CCSD(T)": 2.29}], "agreement": {"margin": 0.05, "all methods": {"on_each_member's_sign": {"agree": 5, "disagree": 0}, "on_each_pair's_order": {"agree": 7, "disagree": 1, "too_close_to_tell": 2}}, "PBE0-D3(BJ) against ωB97M-V": {"on_each_member's_sign": {"agree": 5, "disagree": 0}, "on_each_pair's_order": {"agree": 9, "disagree": 0, "too_close_to_tell": 1}, "mean_difference": 0.094, "mean_absolute_difference_as_percent_of_the_mean_size": 2.7, "mean_absolute_difference_in_changes_between_members_as_percent_of_their_mean_size": 7.6}, "r²SCAN-D4 against ωB97M-V": {"on_each_member's_sign": {"agree": 5, "disagree": 0}, "on_each_pair's_order": {"agree": 8, "disagree": 1, "too_close_to_tell": 1}, "mean_difference": 0.072, "mean_absolute_difference_as_percent_of_the_mean_size": 3.2, "mean_absolute_difference_in_changes_between_members_as_percent_of_their_mean_size": 12.6}, "B2GP-PLYP-D3(BJ) against ωB97M-V": {"on_each_member's_sign": {"agree": 5, "disagree": 0}, "on_each_pair's_order": {"agree": 9, "disagree": 0, "too_close_to_tell": 1}, "mean_difference": 0.082, "mean_absolute_difference_as_percent_of_the_mean_size": 2.4, "mean_absolute_difference_in_changes_between_members_as_percent_of_their_mean_size": 5.8}, "CCSD(T) against ωB97M-V": {"on_each_member's_sign": {"agree": 5, "disagree": 0}, "on_each_pair's_order": {"agree": 9, "disagree": 0, "too_close_to_tell": 1}, "mean_difference": -0.092, "mean_absolute_difference_as_percent_of_the_mean_size": 2.6, "mean_absolute_difference_in_changes_between_members_as_percent_of_their_mean_size": 6.3}}}]}